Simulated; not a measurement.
{"formula": "Ca2BiO4", "space_group": "Pbam", "property": "orbital make-up of the electronic states", "method": {"name": "r²SCAN, with Löwdin's projections of the states", "program": "our DFT code", "known_error": "In our tests on 61 crystals, our DFT code and VASP agreed within 0.05 eV on a centre and 1 point on a share nine times in ten, but another choice of orbitals often changes a share by 10 to 60% of itself, and typically moves a centre by 0.1 eV, or by 0.3 for an early metal's d and 0.7 for a metal's p."}, "notes": ["Our DFT code projects the states on free atoms' orbitals, made orthogonal by Löwdin's method, and our own script averages over energy, so counts and shares are approximate.", "A shell's centre is the mean energy of the middle 80% of its filled states, over all its element's atoms, and its marks are the means around their 10% and 90% points. Its count includes its share of the bonds, so a formally empty shell has one too.", "What a shell has below the lowest energy that is counted, as in the 2s bands of N, O and F, is left out, so its count can be short.", "Energies are from the Fermi level, and states are counted down to −12 eV, or −17 for Bi 6s. A shell may have gaps between its marks, so its centre is a mean and needn't be a level. Weight in a distant band can pull a mark far out, and the centre too.", "Densities of states are of both spins, and are converged to about 5%, except beside narrow peaks and in dips. Those at the Fermi level are averaged over about 0.1 eV, so beside a steep edge they take in its tail.", "The rest of the states lies in shells that aren't named, such as most elements' outer s, or in no orbital, as between the atoms. Most metals' empty p shells aren't projected on, so their neighbours' counts and shares take in part of that weight.", "The empty d shell of Ca is projected on for the shares, and not for the counts.", "The d shell of Ca is wide enough to take in part of the neighbours' states, so its weight at the Fermi level can be too high.", "These states are calculated without spin–orbit coupling, which would split Bi 6p."], "caution": "The crystal's structure or ground state is in some doubt; see the notes after the results.", "values": {"filled_shells": {"Bi 6s": {"electrons_per_atom": 1.4, "centre_eV": -9.35, "lower_mark_eV": -10.7, "upper_mark_eV": -0.8}, "Bi 6p": {"electrons_per_atom": 1.2, "centre_eV": -5.11, "lower_mark_eV": -5.7, "upper_mark_eV": -4.1}, "O 2p": {"electrons_per_atom": 5.2, "centre_eV": -3.36, "lower_mark_eV": -5.3, "upper_mark_eV": -2.3}}, "states_at_the_fermi_level_per_eV_per_atom": 0.31, "mean_states_per_eV_per_atom_in_ranges_from_the_fermi_level": {"−1.5 to 0 eV": 0.095, "−0.3 to 0 eV": 0.31, "0 to 0.3 eV": 0.29, "0 to 1.5 eV": 0.095}, "shares_at_the_fermi_level_percent": {"O 2p": 65, "Bi 6s": 26, "Ca 3d": 6, "the rest": 4}, "states_at_the_fermi_level_per_eV_per_atom_of_its_element": {"Ca 3d": 0.06, "Bi 6s": 0.56, "Bi 6p": 0.005, "O 2p": 0.35}}, "structure": {"cell": {"a": 5.842, "b": 9.94, "c": 3.448}, "sites": [["Ca", "4g", 0.0688, 0.3187, 0], ["Bi", "2b", 0, 0, 0.5], ["O", "4g", 0.2413, 0.0442, 0], ["O", "4h", 0.1461, 0.7949, 0.5]], "relaxed_in": "r²SCAN", "starting_structure": "a calculated one from the Alexandria database"}, "ground_state": {"method": "r²SCAN", "program": "our DFT code", "energy_above_hull_meV_per_atom": 42, "magnetic_order": "none"}, "notes_on_the_results": {"notes": ["Within 1.5 eV of the Fermi level the density of states, per eV and atom and averaged over about 0.1 eV, is highest (0.32) at −0.10 eV. It stays above half of that from −0.38 to +0.47 eV. Within 1.5 eV of the Fermi level it is lowest (0.000) at the upper end of that range.", "The remaining notes are on the crystal's structure and ground state.", "By the formula's charges, its Bi has a partly filled s shell, so in the real crystal those ions may split into two valences and open a gap. In our tests BaBiO₃, SrBiO₃ and BiO₂ were metals with one Bi site, but had gaps in lower forms with two."]}, "run_times": {"this_property": ["Our DFT code, r²SCAN single point with density of states, 2 runs (14 atoms, 240 k-points, 1,463-point k-mesh for the density of states): 21 to 24 s each on 16 vCPUs (AMD EPYC).", "Of these, the runs added for the analysis of the shells (methods run: r²SCAN) used 5.6 vCPU-minutes.", "Of these, the runs added for the analysis of the Fermi level (methods run: r²SCAN) used 6.4 vCPU-minutes.", "A calculation may also rest on runs that weren't added for it."]}}